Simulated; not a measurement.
{"pair": "N–Bi", "atomic_numbers": [7, 83], "series": ["Short-range repulsion between N and another atom", "Short-range repulsion between Bi and another atom"], "about": "The energy of two neutral atoms as they're pushed together, over that of the separate atoms in the same method. It sets how an ion scatters and slows in plasma etching, sputtering and implantation. Each value is that of the lowest electronic state found with the nuclei at rest. A real collision can be too fast to stay in that state, and can eject electrons, and in a solid the neighbours change the last few eV.", "method": "All-electron calculations in PySCF, spin-unrestricted, with scalar relativity (spin-free X2C), Gaussian nuclei, density fitting and no spin–orbit coupling. The basis is Dyall's uncontracted all-electron triple-zeta one, to which we added even-tempered diffuse functions, and d and f functions in its gaps. It has no counterpoise correction. Of the functionals, r²SCAN is the main one, and only ωB97M-V has a term for dispersion.", "search": "At each distance r²SCAN searched the spins and the numbers of filled σ, π, δ and φ orbitals, in the like double-zeta basis, with real orbitals and the symmetry C2v. It moved one electron at a time, tried the neighbouring distances' configurations and orbitals, and tried opposite spins on the two atoms. The other methods ranked up to twelve of its configurations within 2 eV of its lowest, in that basis. Its own lowest few and each of theirs were then run in the triple-zeta basis, where each method gives its lowest. They all start from r²SCAN's orbitals, so they can miss a state that it puts higher or lacks, as where Hartree–Fock would part the two spins further, or slide into another of the same symmetry. No solution's stability was tested, so one may be a saddle point, and too high. For each free atom, up to eight within 2 eV were run in every method. A d-block atom was also run from every high-spin filling of its s and d orbitals, and of their hybrids. Under about 100 eV, Hartree–Fock then made a like search of its own for the pair, and gives the lower of its two results. MP2 and CCSD(T) weren't run on that search's states.", "correlated_methods": "CCSD(T) is unrestricted MP2 in the triple-zeta basis, plus the difference between CCSD(T) and MP2 in the double-zeta one, without its highest empty orbitals. For the pair it's the lowest over the configurations that are lowest in r²SCAN, ωB97M-V or MP2. A run with an amplitude over 0.6 has broken down, and isn't counted, for the pair or for an atom. CCSD(T) also needs the same Hartree–Fock determinant in both bases. So under 100 eV it isn't given where a jump in the difference between their MP2 correlation energies suggests otherwise, as at about 0.2% of points. MP2 and CCSD(T) correlate the outer 26 of the 90 electrons, and are given only at distances where a gap still lies between those and the rest. In MP2 tests of four heavy pairs that freeze shallow shells, that raised the repulsion by up to 4% at 20 to 110 eV, and by up to 16% at a few eV.", "formulas": "ZBL, Kr–C and Molière aren't calculations of this pair. They're the general screened Coulomb formulas that simulators of sputtering and implantation use, with the last two on Firsov's screening length, as in SDTrimSP's manual (Mutzke et al., report IPP 2019-02).", "numerical_checks": "A sample of 89 pairs was searched again, about twice as widely. Atoms with open d shells are the hardest to search, and there is one such atom in 39 of those pairs, and two in 14. Of the sample's 1845 distances, the second search was over 0.05 eV lower at 5 (at worst by 0.08 eV, for Mg–La at 2.2 Å, or 4% of its energy of 2.11 eV), and the first at 4 (at worst by 0.12 eV, for Br–Zr at 2 Å, or 7.1% of its energy of -1.67 eV). At 24 test geometries of 12 pairs, a much finer grid, exact integrals on the same density, and dropping fewer nearly dependent functions each moved r²SCAN's repulsion by at most 0.004 eV, and at most 0.7%.", "lab_check": "This sort of pair hasn't been checked against measurements, which we have only for pairs of noble gases. Pairs of noble gases missed our check against 26 curves of 14 pairs, which were fitted to the scattering of fast beams between 1954 and 1974, and mostly come from one review (Leonas, Sov. Phys. Usp. 15, 266 (1973)). At the middles of those curves, from 0.4 to 78 eV, r²SCAN's closest approach is off by a mean 5.4% (the mark was 5%, the signed mean is +3.7% and the worst 13%), CCSD(T)'s by 5.4% and the ZBL formula's by 9.7%. In its changes between pairs, of a mean 0.61 Å, r²SCAN is off by 21% (the mark was a third), with the right sign in 219 of the 222 over 0.1 Å.", "doubts": ["All the methods lack spin–orbit coupling, which is strong in Bi. In rough tests of six pairs with W, Pt, Pb or Bi (smeared r²SCAN without spin, in the double-zeta basis), it raised the repulsion by 8 to 48% at 2 to 5 eV, and moved it by up to 5% near 35 eV, and by at most 0.6% over 200 eV. So the last few eV are probably too low, and the free atom's spin needn't be the real one's."], "free_atoms_in_r²SCAN": {"N": {"spin": 3, "highest_filled_level_eV": -8.89}, "Bi": {"spin": 3, "highest_filled_level_eV": -5.56}}, "energies_eV": [{"distance_Å": 0.2, "r²SCAN": 9176.9, "LDA": 9165.9, "PBE0": 9174.3, "ωB97M-V": 9176.2, "Hartree–Fock": 9180.5, "ZBL": 10141.7, "Kr–C": 9389.0, "Molière": 9178.8}, {"distance_Å": 0.25, "r²SCAN": 5726.8, "LDA": 5715.8, "PBE0": 5725.4, "ωB97M-V": 5727.6, "Hartree–Fock": 5735.1, "ZBL": 6230.6, "Kr–C": 5760.7, "Molière": 5790.8}, {"distance_Å": 0.3, "r²SCAN": 3730.8, "LDA": 3721.9, "PBE0": 3729.4, "ωB97M-V": 3731.0, "Hartree–Fock": 3736.8, "MP2": 3732.3, "CCSD(T)": 3732.7, "ZBL": 4053.1, "Kr–C": 3742.5, "Molière": 3903.8}, {"distance_Å": 0.35, "r²SCAN": 2526.5, "LDA": 2518.7, "PBE0": 2525.3, "ωB97M-V": 2526.5, "Hartree–Fock": 2531.7, "MP2": 2527.4, "CCSD(T)": 2527.8, "ZBL": 2751.1, "Kr–C": 2532.6, "Molière": 2753.6}, {"distance_Å": 0.4, "r²SCAN": 1778.4, "LDA": 1771.2, "PBE0": 1777.4, "ωB97M-V": 1778.5, "Hartree–Fock": 1783.5, "MP2": 1779.5, "CCSD(T)": 1779.7, "ZBL": 1930.5, "Kr–C": 1768.2, "Molière": 2004.8}, {"distance_Å": 0.45, "r²SCAN": 1289.1, "LDA": 1282.3, "PBE0": 1288.1, "ωB97M-V": 1289.0, "Hartree–Fock": 1293.8, "MP2": 1290.0, "CCSD(T)": 1290.2, "ZBL": 1391.3, "Kr–C": 1265.9, "Molière": 1493.2}, {"distance_Å": 0.5, "r²SCAN": 952.1, "LDA": 945.8, "PBE0": 951.2, "ωB97M-V": 952.2, "Hartree–Fock": 956.8, "MP2": 953.2, "CCSD(T)": 953.3, "ZBL": 1025.0, "Kr–C": 925.4, "Molière": 1131.0}, {"distance_Å": 0.6, "r²SCAN": 538.2, "LDA": 532.6, "PBE0": 537.3, "ωB97M-V": 538.2, "Hartree–Fock": 542.8, "MP2": 539.0, "CCSD(T)": 539.4, "ZBL": 585.8, "Kr–C": 520.0, "Molière": 672.2}, {"distance_Å": 0.7, "r²SCAN": 317.1, "LDA": 312.3, "PBE0": 316.5, "ωB97M-V": 317.2, "Hartree–Fock": 321.8, "MP2": 317.8, "CCSD(T)": 318.2, "ZBL": 352.7, "Kr–C": 307.9, "Molière": 412.7}, {"distance_Å": 0.8, "r²SCAN": 193.5, "LDA": 189.5, "PBE0": 193.0, "ωB97M-V": 193.7, "Hartree–Fock": 198.4, "MP2": 194.2, "CCSD(T)": 194.7, "ZBL": 220.7, "Kr–C": 189.5, "Molière": 259.1}, {"distance_Å": 0.9, "r²SCAN": 121.7, "LDA": 118.2, "PBE0": 121.2, "ωB97M-V": 121.8, "Hartree–Fock": 126.2, "MP2": 122.1, "CCSD(T)": 122.6, "ZBL": 142.3, "Kr–C": 120.1, "Molière": 165.4}, {"distance_Å": 1.0, "r²SCAN": 77.52, "LDA": 74.29, "PBE0": 77.09, "ωB97M-V": 77.52, "Hartree–Fock": 82.21, "MP2": 77.45, "CCSD(T)": 78.15, "ZBL": 94.03, "Kr–C": 77.84, "Molière": 106.9}, {"distance_Å": 1.1, "r²SCAN": 48.58, "LDA": 45.31, "PBE0": 48.02, "ωB97M-V": 48.17, "Hartree–Fock": 53.35, "MP2": 47.8, "CCSD(T)": 48.64, "ZBL": 63.43, "Kr–C": 51.3, "Molière": 69.76}, {"distance_Å": 1.2, "r²SCAN": 29.03, "LDA": 26.11, "PBE0": 28.58, "ωB97M-V": 28.63, "Hartree–Fock": 33.61, "MP2": 28.2, "CCSD(T)": 28.99, "ZBL": 43.58, "Kr–C": 34.25, "Molière": 45.92}, {"distance_Å": 1.3, "r²SCAN": 16.28, "LDA": 13.64, "PBE0": 15.91, "ωB97M-V": 15.9, "Hartree–Fock": 20.7, "MP2": 15.43, "CCSD(T)": 16.16, "ZBL": 30.43, "Kr–C": 23.11, "Molière": 30.44}, {"distance_Å": 1.4, "r²SCAN": 8.115, "LDA": 5.7, "PBE0": 7.833, "ωB97M-V": 7.78, "Hartree–Fock": 12.48, "MP2": 7.25, "CCSD(T)": 7.953, "ZBL": 21.57, "Kr–C": 15.71, "Molière": 20.3}, {"distance_Å": 1.5, "r²SCAN": 3.047, "LDA": 0.791, "PBE0": 2.84, "ωB97M-V": 2.773, "Hartree–Fock": 7.406, "MP2": 2.146, "CCSD(T)": 2.851, "ZBL": 15.5, "Kr–C": 10.76, "Molière": 13.61}, {"distance_Å": 1.6, "r²SCAN": 0.036, "LDA": -2.11, "PBE0": -0.101, "ωB97M-V": -0.158, "Hartree–Fock": 4.249, "MP2": -0.933, "CCSD(T)": -0.193, "ZBL": 11.29, "Kr–C": 7.405, "Molière": 9.161}, {"distance_Å": 1.8, "r²SCAN": -2.392, "LDA": -4.424, "PBE0": -2.398, "ωB97M-V": -2.385, "Hartree–Fock": 1.189, "MP2": -3.64, "CCSD(T)": -2.714, "ZBL": 6.189, "Kr–C": 3.555, "Molière": 4.2}, {"distance_Å": 2.0, "r²SCAN": -2.576, "LDA": -4.445, "PBE0": -2.516, "ωB97M-V": -2.402, "Hartree–Fock": 0.271, "MP2": -1.583, "CCSD(T)": -2.524, "ZBL": 3.529, "Kr–C": 1.73, "Molière": 1.95}], "closest_approach": {"about": "The turning point of a head-on collision with that energy in the centre-of-mass frame, by interpolating each method's energies.", "values": [{"energy_eV": 1, "distance_Å": {"r²SCAN": 1.56, "LDA": 1.494, "PBE0": 1.554, "ωB97M-V": 1.552, "Hartree–Fock": 1.825, "MP2": 1.531, "CCSD(T)": 1.553, "ZBL": 2.492, "Kr–C": 2.154, "Molière": 2.176}, "formulas'_errors_in_%_of_r²SCAN's_distance": {"ZBL": 59.7, "Kr–C": 38.1, "Molière": 39.5}, "of_the_methods_but_Hartree–Fock": {"spread_in_%_of_r²SCAN's_distance": 4.2, "against_ZBL": "all stop the atoms closer together"}}, {"energy_eV": 3, "distance_Å": {"r²SCAN": 1.501, "LDA": 1.449, "PBE0": 1.496, "ωB97M-V": 1.494, "Hartree–Fock": 1.657, "MP2": 1.479, "CCSD(T)": 1.496, "ZBL": 2.06, "Kr–C": 1.847, "Molière": 1.887}, "formulas'_errors_in_%_of_r²SCAN's_distance": {"ZBL": 37.2, "Kr–C": 23.0, "Molière": 25.7}, "of_the_methods_but_Hartree–Fock": {"spread_in_%_of_r²SCAN's_distance": 3.5, "against_ZBL": "all stop the atoms closer together"}}, {"energy_eV": 10, "distance_Å": {"r²SCAN": 1.372, "LDA": 1.34, "PBE0": 1.368, "ωB97M-V": 1.368, "Hartree–Fock": 1.443, "MP2": 1.361, "CCSD(T)": 1.37, "ZBL": 1.639, "Kr–C": 1.519, "Molière": 1.578}, "formulas'_errors_in_%_of_r²SCAN's_distance": {"ZBL": 19.4, "Kr–C": 10.7, "Molière": 15.0}, "of_the_methods_but_Hartree–Fock": {"spread_in_%_of_r²SCAN's_distance": 2.3, "against_ZBL": "all stop the atoms closer together"}}, {"energy_eV": 30, "distance_Å": {"r²SCAN": 1.194, "LDA": 1.176, "PBE0": 1.191, "ωB97M-V": 1.191, "Hartree–Fock": 1.224, "MP2": 1.189, "CCSD(T)": 1.194, "ZBL": 1.304, "Kr–C": 1.233, "Molière": 1.304}, "formulas'_errors_in_%_of_r²SCAN's_distance": {"ZBL": 9.2, "Kr–C": 3.3, "Molière": 9.2}, "of_the_methods_but_Hartree–Fock": {"spread_in_%_of_r²SCAN's_distance": 1.5, "against_ZBL": "all stop the atoms closer together"}}, {"energy_eV": 100, "distance_Å": {"r²SCAN": 0.944, "LDA": 0.936, "PBE0": 0.943, "ωB97M-V": 0.944, "Hartree–Fock": 0.954, "MP2": 0.944, "CCSD(T)": 0.945, "ZBL": 0.985, "Kr–C": 0.942, "Molière": 1.015}, "formulas'_errors_in_%_of_r²SCAN's_distance": {"ZBL": 4.4, "Kr–C": -0.2, "Molière": 7.6}, "of_the_methods_but_Hartree–Fock": {"spread_in_%_of_r²SCAN's_distance": 1.0, "against_ZBL": "all stop the atoms closer together"}}, {"energy_eV": 300, "distance_Å": {"r²SCAN": 0.711, "LDA": 0.708, "PBE0": 0.711, "ωB97M-V": 0.711, "Hartree–Fock": 0.714, "MP2": 0.711, "CCSD(T)": 0.712, "ZBL": 0.734, "Kr–C": 0.705, "Molière": 0.768}, "formulas'_errors_in_%_of_r²SCAN's_distance": {"ZBL": 3.2, "Kr–C": -0.8, "Molière": 8.0}, "of_the_methods_but_Hartree–Fock": {"spread_in_%_of_r²SCAN's_distance": 0.5, "against_ZBL": "all stop the atoms closer together"}}, {"energy_eV": 1000, "distance_Å": {"r²SCAN": 0.4918, "LDA": 0.4907, "PBE0": 0.4916, "ωB97M-V": 0.4918, "Hartree–Fock": 0.4926, "MP2": 0.492, "CCSD(T)": 0.492, "ZBL": 0.504, "Kr–C": 0.4873, "Molière": 0.523}, "formulas'_errors_in_%_of_r²SCAN's_distance": {"ZBL": 2.5, "Kr–C": -0.9, "Molière": 6.3}, "of_the_methods_but_Hartree–Fock": {"spread_in_%_of_r²SCAN's_distance": 0.3, "against_ZBL": "all stop the atoms closer together"}}, {"energy_eV": 3000, "distance_Å": {"r²SCAN": 0.3273, "LDA": 0.327, "PBE0": 0.3273, "ωB97M-V": 0.3273, "Hartree–Fock": 0.3276, "MP2": 0.3273, "CCSD(T)": 0.3273, "ZBL": 0.3384, "Kr–C": 0.3278, "Molière": 0.3372}, "formulas'_errors_in_%_of_r²SCAN's_distance": {"ZBL": 3.4, "Kr–C": 0.1, "Molière": 3.0}, "of_the_methods_but_Hartree–Fock": {"spread_in_%_of_r²SCAN's_distance": 0.1, "against_ZBL": "all stop the atoms closer together"}}]}, "momentum_transfer_cross_section": {"about": "The classical scattering integral of 1 − cos θ over the impact area, at that energy in the centre-of-mass frame, by our own quadrature. A calculated curve counts only where it's positive, so the pair's attraction is left out. The nuclear stopping is the energy that the moving atom loses to one at rest, integrated over the impact area, and so is that area times half its loss in a head-on collision. It's for the elements' mean masses, and leaves out electronic stopping.", "values": [{"energy_eV": 100, "area_Å²": {"r²SCAN": 3.32, "LDA": 3.26, "PBE0": 3.31, "ωB97M-V": 3.32, "Hartree–Fock": 3.4, "MP2": 3.32, "CCSD(T)": 3.33, "ZBL": 3.63, "Kr–C": 3.31, "Molière": 3.79}, "formulas'_errors_in_%_of_r²SCAN's_area": {"ZBL": 9.2, "Kr–C": -0.5, "Molière": 14.1}, "nuclear_stopping": {"N on Bi": {"energy_in_the_laboratory_eV": 107, "eV_Å²": {"r²SCAN": 41.7, "ZBL": 45.6}}, "Bi on N": {"energy_in_the_laboratory_eV": 1592, "eV_Å²": {"r²SCAN": 623.0, "ZBL": 680.0}}}}, {"energy_eV": 300, "area_Å²": {"r²SCAN": 1.96, "LDA": 1.94, "PBE0": 1.96, "ωB97M-V": 1.96, "Hartree–Fock": 1.98, "MP2": 1.97, "CCSD(T)": 1.97, "ZBL": 2.08, "Kr–C": 1.92, "Molière": 2.27}, "formulas'_errors_in_%_of_r²SCAN's_area": {"ZBL": 6.0, "Kr–C": -2.2, "Molière": 15.5}, "nuclear_stopping": {"N on Bi": {"energy_in_the_laboratory_eV": 320, "eV_Å²": {"r²SCAN": 73.9, "ZBL": 78.4}}, "Bi on N": {"energy_in_the_laboratory_eV": 4776, "eV_Å²": {"r²SCAN": 1100.0, "ZBL": 1170.0}}}}, {"energy_eV": 1000, "area_Å²": {"r²SCAN": 0.981, "LDA": 0.976, "PBE0": 0.98, "ωB97M-V": 0.981, "Hartree–Fock": 0.984, "MP2": 0.982, "CCSD(T)": 0.983, "ZBL": 1.03, "Kr–C": 0.957, "Molière": 1.13}, "formulas'_errors_in_%_of_r²SCAN's_area": {"ZBL": 4.8, "Kr–C": -2.4, "Molière": 14.8}, "nuclear_stopping": {"N on Bi": {"energy_in_the_laboratory_eV": 1067, "eV_Å²": {"r²SCAN": 123.0, "ZBL": 129.0}}, "Bi on N": {"energy_in_the_laboratory_eV": 15920, "eV_Å²": {"r²SCAN": 1840.0, "ZBL": 1930.0}}}}, {"energy_eV": 3000, "area_Å²": {"r²SCAN": 0.461, "LDA": 0.46, "PBE0": 0.461, "ωB97M-V": 0.461, "Hartree–Fock": 0.462, "MP2": 0.461, "CCSD(T)": 0.461, "ZBL": 0.488, "Kr–C": 0.458, "Molière": 0.507}, "formulas'_errors_in_%_of_r²SCAN's_area": {"ZBL": 5.8, "Kr–C": -0.8, "Molière": 10.0}, "nuclear_stopping": {"N on Bi": {"energy_in_the_laboratory_eV": 3201, "eV_Å²": {"r²SCAN": 174.0, "ZBL": 184.0}}, "Bi on N": {"energy_in_the_laboratory_eV": 47759, "eV_Å²": {"r²SCAN": 2590.0, "ZBL": 2740.0}}}}]}, "electronic_states": {"about": "In r²SCAN. The screening is the energy as a share of the bare nuclei's repulsion. The spin is the excess of electrons with one spin over those with the other, or 2S. Where S² is well over S(S + 1), the determinant mixes several spin states, and its spin needn't be the true ground state's. Other methods' spins are given where their lowest configuration's differs. A dipole is positive if the second atom's end is. The next configuration's energy is over the lowest's, and is given only where one that was run lies within 1 eV. It has to differ in its numbers of σ, π, δ or φ electrons, or of doubly filled orbitals.", "values": [{"distance_Å": 0.2, "screening": 0.219, "electrons": "33 σ, 37 π, 16 δ, 4 φ", "spin": 2, "S²": 2.01, "highest_filled_level_eV": -2.72, "dipole_D": 0.93, "next_configuration_eV": 0.02, "starts_tried": 16}, {"distance_Å": 0.25, "screening": 0.171, "electrons": "32 σ, 38 π, 16 δ, 4 φ", "spin": 2, "S²": 2.02, "highest_filled_level_eV": -2.0, "dipole_D": -1.79, "next_configuration_eV": 0.08, "starts_tried": 18}, {"distance_Å": 0.3, "screening": 0.134, "electrons": "33 σ, 37 π, 16 δ, 4 φ", "spin": 2, "S²": 2.01, "highest_filled_level_eV": -2.64, "dipole_D": 1.17, "next_configuration_eV": 0.18, "starts_tried": 17}, {"distance_Å": 0.35, "screening": 0.106, "electrons": "33 σ, 37 π, 16 δ, 4 φ", "spin": 2, "S²": 2.01, "highest_filled_level_eV": -2.77, "dipole_D": 1.63, "next_configuration_eV": 0.65, "starts_tried": 15}, {"distance_Å": 0.4, "screening": 0.085, "electrons": "33 σ, 37 π, 16 δ, 4 φ", "spin": 2, "S²": 2.01, "highest_filled_level_eV": -2.48, "dipole_D": 1.56, "spin_in_other_methods": {"Hartree–Fock": 0, "MP2": 0, "CCSD(T)": 0}, "next_configuration_eV": 0.63, "starts_tried": 16}, {"distance_Å": 0.45, "screening": 0.0693, "electrons": "33 σ, 37 π, 16 δ, 4 φ", "spin": 2, "S²": 2.01, "highest_filled_level_eV": -2.31, "dipole_D": 1.82, "spin_in_other_methods": {"ωB97M-V": 0, "Hartree–Fock": 0, "MP2": 0, "CCSD(T)": 0}, "next_configuration_eV": 0.4, "starts_tried": 15}, {"distance_Å": 0.5, "screening": 0.0569, "electrons": "33 σ, 37 π, 16 δ, 4 φ", "spin": 2, "S²": 2.01, "highest_filled_level_eV": -2.31, "dipole_D": 2.41, "spin_in_other_methods": {"ωB97M-V": 0, "Hartree–Fock": 0, "MP2": 0, "CCSD(T)": 0}, "next_configuration_eV": 0.53, "starts_tried": 15}, {"distance_Å": 0.6, "screening": 0.0386, "electrons": "33 σ, 37 π, 16 δ, 4 φ", "spin": 2, "S²": 2.01, "highest_filled_level_eV": -2.8, "dipole_D": 3.23, "starts_tried": 15}, {"distance_Å": 0.7, "screening": 0.0265, "electrons": "32 σ, 38 π, 16 δ, 4 φ", "spin": 2, "S²": 2.01, "highest_filled_level_eV": -1.75, "dipole_D": -0.6, "next_configuration_eV": 0.2, "starts_tried": 15}, {"distance_Å": 0.8, "screening": 0.0185, "electrons": "32 σ, 38 π, 16 δ, 4 φ", "spin": 2, "S²": 2.01, "highest_filled_level_eV": -2.29, "dipole_D": -0.94, "starts_tried": 15}, {"distance_Å": 0.9, "screening": 0.0131, "electrons": "32 σ, 38 π, 16 δ, 4 φ", "spin": 2, "S²": 2.01, "highest_filled_level_eV": -2.65, "dipole_D": -0.85, "next_configuration_eV": 0.57, "starts_tried": 14}, {"distance_Å": 1.0, "screening": 0.00927, "electrons": "33 σ, 37 π, 16 δ, 4 φ", "spin": 2, "S²": 2.01, "highest_filled_level_eV": -2.86, "dipole_D": -1.89, "next_configuration_eV": 0.46, "starts_tried": 12}, {"distance_Å": 1.1, "screening": 0.00639, "electrons": "34 σ, 36 π, 16 δ, 4 φ", "spin": 0, "S²": 0.0, "highest_filled_level_eV": -3.21, "dipole_D": -1.28, "next_configuration_eV": 0.35, "starts_tried": 9}, {"distance_Å": 1.2, "screening": 0.00416, "electrons": "34 σ, 36 π, 16 δ, 4 φ", "spin": 0, "S²": 0.0, "highest_filled_level_eV": -4.05, "dipole_D": 0.2, "starts_tried": 11}, {"distance_Å": 1.3, "screening": 0.00253, "electrons": "34 σ, 36 π, 16 δ, 4 φ", "spin": 0, "S²": 0.0, "highest_filled_level_eV": -4.8, "dipole_D": 1.31, "starts_tried": 10}, {"distance_Å": 1.4, "screening": 0.00136, "electrons": "34 σ, 36 π, 16 δ, 4 φ", "spin": 0, "S²": 0.0, "highest_filled_level_eV": -5.38, "dipole_D": 2.12, "starts_tried": 10}, {"distance_Å": 1.5, "screening": 0.000546, "electrons": "34 σ, 36 π, 16 δ, 4 φ", "spin": 0, "S²": 0.0, "highest_filled_level_eV": -5.81, "dipole_D": 2.72, "starts_tried": 10}, {"distance_Å": 1.6, "screening": 6.88e-06, "electrons": "34 σ, 36 π, 16 δ, 4 φ", "spin": 0, "S²": 0.0, "highest_filled_level_eV": -6.13, "dipole_D": 3.16, "starts_tried": 10}, {"distance_Å": 1.8, "screening": -0.000515, "electrons": "34 σ, 36 π, 16 δ, 4 φ", "spin": 0, "S²": 0.0, "highest_filled_level_eV": -6.55, "dipole_D": 3.74, "starts_tried": 16}, {"distance_Å": 2.0, "screening": -0.000616, "electrons": "34 σ, 36 π, 16 δ, 4 φ", "spin": 0, "S²": 0.67, "highest_filled_level_eV": -6.4, "dipole_D": 3.54, "starts_tried": 17}]}, "convergence_with_the_basis": [{"distance_Å": 0.35, "r²SCAN_eV": {"double_zeta": 2543.0, "triple_zeta": 2526.5, "quadruple_zeta": 2524.8}, "triple_over_quadruple_in_%": 0.1}, {"distance_Å": 0.7, "r²SCAN_eV": {"double_zeta": 323.4, "triple_zeta": 317.1, "quadruple_zeta": 316.1}, "triple_over_quadruple_in_%": 0.3}, {"distance_Å": 1.2, "r²SCAN_eV": {"double_zeta": 29.63, "triple_zeta": 29.03, "quadruple_zeta": 28.96}, "triple_over_quadruple_in_%": 0.3}, {"distance_Å": 1.5, "r²SCAN_eV": {"double_zeta": 3.201, "triple_zeta": 3.047, "quadruple_zeta": 3.022}, "triple_over_quadruple_in_%": 0.8}], "against_VASP": {"about": "How close VASP's PAW files can come. These are other runs than those above: r²SCAN without spin and with Fermi smearing of 0.3 eV, for the pair and its atoms, so that both codes treat spin and occupations alike. The values are free energies. VASP had its PBE-made files, a cubic box of 11 Å and the stated cutoff. Its error is against PySCF with all electrons, and includes those of its frozen cores, its overlapping spheres, its cutoff and its box, and that of PySCF's basis. The box's reached 3.5% in tests with Cs, at 3 eV. VASP's error is given as a percentage only where the all-electron repulsion is over 3 eV. A null is a run that didn't converge or finish, as VASP's may not where its spheres overlap far.", "values": [{"distance_Å": 0.8, "all_electrons_eV": 189.8, "VASP_eV": {"N and Bi at 400 eV": 106.4, "N and Bi_d at 400 eV": 181.4, "N_h_GW and Bi_sv_GW at 900 eV": 198.7}, "error_in_%": {"N and Bi at 400 eV": -43.9, "N and Bi_d at 400 eV": -4.5, "N_h_GW and Bi_sv_GW at 900 eV": 4.7}}, {"distance_Å": 0.9, "all_electrons_eV": 117.9, "VASP_eV": {"N and Bi at 400 eV": 74.15, "N and Bi_d at 400 eV": 116.8, "N_h_GW and Bi_sv_GW at 900 eV": 123.9}, "error_in_%": {"N and Bi at 400 eV": -37.1, "N and Bi_d at 400 eV": -0.9, "N_h_GW and Bi_sv_GW at 900 eV": 5.1}}, {"distance_Å": 1.0, "all_electrons_eV": 73.58, "VASP_eV": {"N and Bi at 400 eV": 50.54, "N and Bi_d at 400 eV": 72.86, "N_h_GW and Bi_sv_GW at 900 eV": 77.14}, "error_in_%": {"N and Bi at 400 eV": -31.3, "N and Bi_d at 400 eV": -1.0, "N_h_GW and Bi_sv_GW at 900 eV": 4.8}}, {"distance_Å": 1.1, "all_electrons_eV": 44.55, "VASP_eV": {"N and Bi at 400 eV": 32.93, "N and Bi_d at 400 eV": 42.87, "N_h_GW and Bi_sv_GW at 900 eV": 46.84}, "error_in_%": {"N and Bi at 400 eV": -26.1, "N and Bi_d at 400 eV": -3.8, "N_h_GW and Bi_sv_GW at 900 eV": 5.1}}, {"distance_Å": 1.2, "all_electrons_eV": 25.17, "VASP_eV": {"N and Bi at 400 eV": 19.78, "N and Bi_d at 400 eV": 23.36, "N_h_GW and Bi_sv_GW at 900 eV": 26.47}, "error_in_%": {"N and Bi at 400 eV": -21.4, "N and Bi_d at 400 eV": -7.2, "N_h_GW and Bi_sv_GW at 900 eV": 5.2}}, {"distance_Å": 1.3, "all_electrons_eV": 12.44, "VASP_eV": {"N and Bi at 400 eV": 10.17, "N and Bi_d at 400 eV": 11.12, "N_h_GW and Bi_sv_GW at 900 eV": 12.99}, "error_in_%": {"N and Bi at 400 eV": -18.2, "N and Bi_d at 400 eV": -10.6, "N_h_GW and Bi_sv_GW at 900 eV": 4.4}}, {"distance_Å": 1.4, "all_electrons_eV": 4.285, "VASP_eV": {"N and Bi at 400 eV": 3.464, "N and Bi_d at 400 eV": 3.567, "N_h_GW and Bi_sv_GW at 900 eV": 4.49}, "error_in_%": {"N and Bi at 400 eV": -19.2, "N and Bi_d at 400 eV": -16.8, "N_h_GW and Bi_sv_GW at 900 eV": 4.8}}, {"distance_Å": 1.5, "all_electrons_eV": -0.781, "VASP_eV": {"N and Bi at 400 eV": -0.962, "N and Bi_d at 400 eV": -1.064, "N_h_GW and Bi_sv_GW at 900 eV": -0.687}}, {"distance_Å": 1.6, "all_electrons_eV": -3.791, "VASP_eV": {"N and Bi at 400 eV": -3.702, "N and Bi_d at 400 eV": -3.848, "N_h_GW and Bi_sv_GW at 900 eV": -3.733}}, {"distance_Å": 1.8, "all_electrons_eV": -6.22, "VASP_eV": {"N and Bi at 400 eV": -6.04, "N and Bi_d at 400 eV": -6.176, "N_h_GW and Bi_sv_GW at 900 eV": -6.197}}, {"distance_Å": 2.0, "all_electrons_eV": -6.286, "VASP_eV": {"N and Bi at 400 eV": -6.201, "N and Bi_d at 400 eV": -6.265, "N_h_GW and Bi_sv_GW at 900 eV": -6.283}}]}, "run_times": ["a free atom's levels in PySCF, in r²SCAN and then Hartree–Fock, to choose its frozen core, 2 runs (1 atoms): 2 to 11 s each on 16 vCPUs (AMD EPYC, Intel Xeon).", "all-electron runs of a free atom in PySCF: a search of its configurations in r²SCAN, and then LDA, PBE0, ωB97M-V, Hartree–Fock, MP2 and CCSD(T), 2 runs (1 atoms): 7 to 87 s each on 16 vCPUs (AMD EPYC).", "all-electron runs of the pair at each distance in PySCF: a search of its configurations in r²SCAN, and then LDA, PBE0, ωB97M-V, Hartree–Fock, MP2 and CCSD(T) (2 atoms): 1,766 s on 32 vCPUs (AMD EPYC).", "a search of the pair's configurations, in all-electron Hartree–Fock in PySCF (2 atoms): 2,459 s on 16 vCPUs (AMD EPYC).", "all-electron r²SCAN single points without spin in PySCF, of the pair and its atoms (2 atoms): 132 s on 16 vCPUs (AMD EPYC)."]}